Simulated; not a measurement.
{"formula": "GeVTe6", "space_group": "C2/m", "property": "refractive index and optical absorption", "method": {"name": "r²SCAN+rVV10 by independent particles, moved to HSE06's gap, without excitons, local fields, phonons or spin–orbit coupling", "program": "dft", "known_error": "We have no test on magnets, and in our tests on 54 other crystals with direct gaps over 1.2 eV, it missed the refractive index measured below the gap by 3% on average."}, "notes": ["In a magnet one shift for all transitions is crude, and those within an ion's own shell, which colour many such crystals, are missing. Local fields would lower the index and the absorption most for light polarised perpendicular to its chains. If p, d or f levels of Te form a band edge, spin–orbit coupling mixes them, which can brighten a weak or forbidden transition, though not one that parity forbids, and can shrink the spread between polarisations.", "Spin–orbit coupling, which is left out, narrows the band gap by an estimated 0.06 eV, and may move the onsets by as much.", "HSE06 can open a false gap in a magnetic chalcogenide, pnictide or intermetallic compound of V, Cr, Fe, Co or Ni that is really a metal, or make a real gap far too wide: in one of our tests three times the measured one.", "The onsets share the error of HSE06's gap. In our tests on 44 magnetic insulators of 3d metals, HSE06 missed the measured gap, mostly an edge of absorption, by 0.7 eV on average, and was usually too wide.", "Coordinates of k are in the reciprocal axes of the conventional cell.", "The remaining notes are on the crystal's structure and ground state.", "r²SCAN+rVV10 can choose the wrong magnetic order, or give one to a crystal that really has none."], "caution": "The crystal's structure or ground state is in some doubt; see the notes after the results.", "structure": {"cell": {"a": 14.208, "b": 3.934, "c": 17.427, "beta": 105.24}, "sites": [["Ge", "4i", 0.221, 0, 0.4054], ["V", "4i", 0.2339, 0, 0.2602], ["Te", "4i", 0.0917, 0, 0.1165], ["Te", "4i", 0.1285, 0, 0.6526], ["Te", "4i", 0.1809, 0, 0.8159], ["Te", "4i", 0.3449, 0, 0.9828], ["Te", "4i", 0.3755, 0, 0.5379], ["Te", "4i", 0.4103, 0, 0.7457]], "relaxed_in": "r²SCAN+rVV10", "starting_structure": "a calculated one from the Open Quantum Materials Database"}, "values": {"refractive_index_at_long_wavelengths": 4.93, "electronic_permittivity": 24.3, "refractive_index_at_589_nm": 3.89, "refractive_index_at_589_nm_by_polarisation": {"at 9° from c": 3.98, "along b": 3.95, "nearly perpendicular to the bc plane": 3.95}, "birefringence_at_long_wavelengths": 2.285, "birefringence_at_589_nm": 0.035, "abbe_number": null, "onset_of_direct_absorption_at_1_per_μm_eV": 0.81, "onset_above_band_gap_eV": 0.43, "onset_of_direct_absorption_at_10_per_μm_eV": 0.95, "direct_absorption_at_589_nm_per_μm": 49, "efficiency_of_an_ideal_solar_cell_0.5_μm_thick_by_direct_absorption_percent": 7.2}, "ground_state": {"method": "r²SCAN+rVV10", "program": "dft", "energy_above_hull_meV_per_atom": 30, "magnetic_order": "antiferromagnetic"}, "notes_on_the_results": {"notes": ["Every transition is moved up by 0.19 eV, which makes the least direct gap 0.64 eV, as in HSE06. The band gap in HSE06 is 0.38 eV, and without phonons nothing is absorbed between the two.", "The transition across r²SCAN+rVV10's least direct gap, at the zone-boundary point k = (0, 0, 0.5), is weak: its Kane energy 2|p|²/m is 0.32 eV, as a mean over polarisations. The first transition at that point whose mean Kane energy is 1 eV or more lies 0.31 eV higher.", "Some polarisation reaches 1 per μm at 0.69 eV, and at 1.02 eV all of them do, a spread of 0.33 eV. The first polarisation lies at 6° from c and the last perpendicular to the bc plane, 85° apart.", "Up to 8 eV, the mean ε₂, smoothed, has a peak of 29 at 1.3 eV.", "Light of 589 nm lies above the direct gap, so the index there is the real part of a complex one, which we haven't tested and which can change fast with the wavelength. The mean index doesn't rise from 656 nm to 486, where it is 4.45 and 3.54, so it has no Abbe number.", "Sunlight (AM1.5G) offers 67.1 mA/cm² above the band gap of 0.38 eV, of which a film 500 nm thick on a mirror, with no reflection at its front, absorbs 56.8 by direct transitions. With only the radiative loss of a perfect absorber with that gap, a film's efficiency would be 7.2%.", "The remaining notes are on the crystal's structure and ground state.", "In rougher runs, whose k-points may differ, another magnetic order has nearly the lowest one's energy, and a gap in r²SCAN+rVV10 that is about 0.3 eV narrower.", "Calculated moments can open a gap as narrow as this crystal's in one that is really a metal, as r²SCAN's do in TaSe₂, though a real gap may also be wider."]}, "run_times": {"this_property": ["HSE06 single point with band energies, 2 runs (16 atoms, 24 k-points, spin-polarised): 3.3 min (bands at 5 k-points) and 6.5 min (bands at 10 k-points) on 16 vCPUs (AMD EPYC).", "PBEsol+U single point, 5 runs (16 atoms, 12 k-points, spin-polarised): 19 to 34 s each on 4 vCPUs (AMD EPYC), summing to 2.0 min.", "PBEsol+U search for the lowest filling of the orbitals (16 atoms, 12 k-points, spin-polarised, light settings): 31 s on 4 vCPUs (AMD EPYC).", "HSE06 single point (16 atoms, 24 k-points, spin-polarised): 14 min on 16 vCPUs (AMD EPYC).", "r²SCAN+rVV10 single point with independent-particle optics, 2 runs (16 atoms, 90 k-points, spin-polarised): 3.4 min (1 k-point for the optics, 31 empty bands) and 39 min (93 empty bands) on 16 vCPUs (AMD EPYC).", "Together these used 18 vCPU-hours."]}}